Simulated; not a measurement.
{"formula": "VSbO4", "space_group": "Pnna", "property": "Bader charges", "method": {"name": "r²SCAN, with Bader's analysis of the density", "program": "our DFT code", "known_error": "In our tests on over 100 crystals, our DFT code's and VASP's mean charges of an element differed by 0.01 e in the median, and by about 0.3 e at most, in perchlorates, where our DFT code's match a calculation with all the electrons."}, "notes": ["Sites are numbered by element in the order of the structure's list, and are given only where an element's atoms differ by 0.05 e or more.", "A Bader charge is not an oxidation state: in a salt it's usually smaller, and in an alloy it also counts how the atoms share the space.", "Our own script averages the atoms' charges, and gives any maximum of the density on a bond between two like atoms of a non-metal or metalloid to those atoms.", "The values leave out spin–orbit coupling.", "The remaining notes are on the crystal's structure and ground state.", "The gap in r²SCAN is typically 20 to 30% too narrow, by our tests."], "caution": "The crystal's structure or ground state is in some doubt; see the notes after the results.", "values": {"mean_charges_e": {"V": 2.32, "Sb": 2.05, "O": -1.09}, "charges_of_unlike_sites_e": {"O1": -1.23, "O2": -0.96}, "mean_basin_volumes_Å3": {"V": 6.5, "Sb": 17.7, "O": 12.7}}, "structure": {"cell": {"a": 5.531, "b": 11.317, "c": 4.79}, "sites": [["V", "4d", 0.1555, 0.25, 0.25], ["Sb", "4c", 0.25, 0, 0.7019], ["O", "8e", 0.0789, 0.0986, 0.4105], ["O", "8e", 0.1602, 0.7021, 0.4982]], "relaxed_in": "r²SCAN", "starting_structure": "a guess, made by putting other elements into another crystal's structure, and relaxing or resizing it with learned potentials"}, "ground_state": {"method": "r²SCAN", "program": "our DFT code", "energy_above_hull_meV_per_atom": 22, "magnetic_order": "none"}, "notes_on_the_results": {"notes": ["The remaining notes are on the crystal's structure and ground state.", "The crystal lies 22 meV per atom above another structure of this formula, one from the Materials Project in space group I4_1md."]}, "run_times": {"this_property": ["Our DFT code, r²SCAN single point with Bader charges (24 atoms, 144 k-points): 14 s on 16 vCPUs (AMD EPYC)."]}}